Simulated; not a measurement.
{"formula": "TaMoTe4", "space_group": "Pm", "property": "one free layer's structure and bands, and the energy to peel it off the crystal", "method": {"name": "r²SCAN+rVV10", "program": "dft", "known_error": "In our tests its exfoliation energies lay within the wide scatter of measurements for three crystals and 35% under the one measurement for a fourth, and of gapless layers only graphene has been compared, whose work function it put 0.3 eV too low."}, "notes": ["The layer's values leave out spin–orbit coupling.", "The shortest contact between the crystal's layers is Te–Te.", "The layer was relaxed with about 14 Å of vacuum between its images, keeping its symmetry, and wasn't tested for distortions or unstable vibrations. Its cell is converged to about 0.3% by its stress, with any steps made between relaxations in fixed cells.", "The space group and the ground state are the bulk crystal's, as are the sizes of the errors in the later notes, though their warnings about the method hold for the layer too."], "structure": {"free_layer": {"layer_group_in_its_standard_setting": "pm2m", "cell": {"a": 3.599, "b": 6.241, "gamma": 90.0}, "columns": ["element", "x", "y", "height_Å"], "atoms": [["Ta", 0.0, 0.1596, 0.0], ["Mo", 0.5, 0.6857, 0.0], ["Te", 0.0, 0.8354, -1.85], ["Te", 0.5, 0.3449, -1.781], ["Te", 0.5, 0.3449, 1.781], ["Te", 0.0, 0.8354, 1.85]], "relaxed_in": "r²SCAN+rVV10"}, "bulk_crystal": {"cell": {"a": 6.289, "b": 3.629, "c": 7.189, "beta": 107.08}, "sites": [["Ta", "1a", 0, 0, 0], ["Mo", "1b", 0.4823, 0.5, 0], ["Te", "1a", 0.2396, 0, 0.7367], ["Te", "1a", 0.417, 0, 0.2635], ["Te", "1b", 0.7335, 0.5, 0.7432], ["Te", "1b", 0.9061, 0.5, 0.2583]], "relaxed_in": "r²SCAN+rVV10", "starting_structure": "a guess, made by putting other elements into another crystal's structure, and relaxing or resizing it with learned potentials"}}, "values": {"exfoliation_energy_meV_per_Å2": 25.1, "exfoliation_energy_meV_per_atom": 95, "layer_band_gap_eV": 0.0, "layer_states_at_fermi_level_per_eV_per_atom": 0.64, "layer_work_function_eV": 5.13, "layer_magnetic_order": "none", "layer_thickness_between_outermost_nuclei_Å": 3.7, "layer_strain_when_freed_percent": -0.8, "layer_spacing_in_the_crystal_Å": 6.87, "shortest_contact_between_layers_Å": 3.88}, "ground_state": {"method": "r²SCAN+rVV10", "program": "dft", "energy_above_hull_meV_per_atom": 22, "magnetic_order": "none"}, "run_times": {"this_property": ["r²SCAN+rVV10 single point, 6 runs (6 atoms): from 19 s to 45 s (both of those: 1,350 k-points) on 16 vCPUs (AMD EPYC), summing to 2.8 min.", "r²SCAN+rVV10 single point, 2 runs (6 atoms, cell with vacuum): 21 s (144 k-points) and 22 s (135 k-points) on 4 vCPUs (AMD EPYC).", "r²SCAN+rVV10 relaxation in a fixed cell, 4 runs (6 atoms, 135 k-points, cell with vacuum): from 15 s (5 steps) to 18 s (6 steps) on 16 vCPUs (AMD EPYC), summing to 65 s.", "r²SCAN+rVV10 single point with band energies (6 atoms, 144 k-points, bands at 142 k-points, cell with vacuum): 17 s on 16 vCPUs (AMD EPYC).", "Together these used 70 vCPU-minutes."]}}